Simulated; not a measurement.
{"material": "amorphous Sc₀.₈Nb₀.₂O₁.₇ on GaN", "family": "amorphous insulators on GaN and silicon carbide", "design": {"channel": "GaN", "host": "Sc", "guest": "Nb", "share": 0.2, "nitrogen": 0}, "what": "one periodic stack of amorphous Sc₀.₈Nb₀.₂O₁.₇ and GaN(0001), with two interfaces", "formula": "Ga120Nb8Sc32H18N120O77", "method": "Quenched from the melt with the learned potential PET-MAD, and partly relaxed in r²SCAN with the channel's inner planes held. The barriers use this stack's line-up, HSE06 edges for the channel, and dielectric-dependent PBE0 edges for the vibrating glass. The channel is two mirrored halves, whose backs are capped with hydrogen and face each other across a gap.", "check_against_measurements": {"summary": "Barriers for holes were compared with 18 photoemission values from three groups, mostly of simple oxides on GaN. A change of insulator within one group's values was 0.63 eV off, against 1.03 eV for predicting no change, but among the metal oxides alone it was hardly better than predicting no change. Barriers for electrons failed the same check (1.6 eV off, no better than no change), and oxynitrides, the interface's own dipole and the other properties are unchecked.", "properties": {"barrier for holes": {"bar": "missed, with an error in a change of 0.63 eV, where 0.5 was allowed and predicting no change gives 1.03", "least_change_taken_as_resolved": "0.65 eV"}}, "failed": {"barrier for electrons": "an error in a change of 1.63 eV, against a bar of 0.50 and 1.60 for predicting no change"}}, "known_limit": "Against 12 measured cases on GaN and SiC, ten of this method's conduction edges were within about 0.8 eV, as often high as low. MgO's was about 3 eV too low, and that of an oxide of Al and Ti 1.5 eV too high. So a change in the barrier for electrons between insulators was no better than predicting none.", "caveats": ["By our own rule, a cell is partly crystallised if its cations' strongest Bragg peak is over half a perfect crystal's. Glassy ones have 0.15 to 0.4 of it, and some lie between.", "The hybrid's gaps of these glasses can miss those of real films by about 2 eV either way. Silica's is 9.9 eV against a measured 8.9 (Afanas'ev and Stesmans, 2000), and MgO's barriers on GaN are 2.3 eV for holes and 0.1 for electrons, against a measured 1.2 and 2.8 (Supardan and colleagues, 2019)."], "quench_ps": 13.8, "partly_crystallised": false, "strongest_bragg_peak_of_the_cations": 0.3, "barriers_ev": {"electrons": 1.359, "holes": 1.059}, "r2scan_gap_at_one_k_point_ev": 2.43, "largest_force_left_ev_angstrom": 0.109, "structure_from_learned_potential": {"lattice_angstrom": [[9.567, 5.524, 0.0], [-9.567, 5.524, 0.0], [0.0, 0.0, 44.3]], "sites_fractional": [["Ga", 0.0024, 0.5076, 0.6284], ["Ga", 0.1712, 0.8418, 0.6329], ["Ga", 0.9996, 0.0059, 0.6335], ["Ga", 0.1642, 0.3367, 0.6321], ["Ga", 0.335, 0.6717, 0.6315], ["Ga", 0.3392, 0.1747, 0.6331], ["Ga", 0.4992, 0.5065, 0.6339], ["Ga", 0.6676, 0.8409, 0.6325], ["Ga", 0.4987, 0.0051, 0.6343], ["Ga", 0.6715, 0.345, 0.6355], ["Ga", 0.8314, 0.6743, 0.6351], ["Ga", 0.8259, 0.1662, 0.6336], ["N", 0.1716, 0.6767, 0.6177], ["N", 0.336, 0.0068, 0.6183], ["N", 0.1696, 0.1718, 0.6194], ["N", 0.3316, 0.5013, 0.6181], ["N", 0.4999, 0.8404, 0.6185], ["N", 0.5052, 0.343, 0.6195], ["N", 0.6649, 0.6714, 0.6192], ["N", 0.8348, 0.0058, 0.6179], ["N", 0.6638, 0.1743, 0.62], ["N", 0.8328, 0.5091, 0.6184], ["N", 0.0012, 0.8384, 0.6196], ["N", 0.9959, 0.3331, 0.6186], ["Ga", 0.1681, 0.6689, 0.5739], ["Ga", 0.3341, 0.0008, 0.5746], ["Ga", 0.1672, 0.1669, 0.5749], ["Ga", 0.3336, 0.4998, 0.5744], ["Ga", 0.5003, 0.8347, 0.5747], ["Ga", 0.5013, 0.3349, 0.5753], ["Ga", 0.6666, 0.6671, 0.5751], ["Ga", 0.8337, 0.0007, 0.5745], ["Ga", 0.666, 0.1679, 0.5754], ["Ga", 0.8315, 0.501, 0.5747], ["Ga", 0.9998, 0.8334, 0.5753], ["Ga", 0.9991, 0.3321, 0.5744], ["N", 0.0, 0.5, 0.5603], ["N", 0.1667, 0.8333, 0.5603], ["N", 0.0, 0.0, 0.5603], ["N", 0.1667, 0.3333, 0.5603], ["N", 0.3333, 0.6667, 0.5603], ["N", 0.3333, 0.1667, 0.5603], ["N", 0.5, 0.5, 0.5603], ["N", 0.6667, 0.8333, 0.5603], ["N", 0.5, 0.0, 0.5603], ["N", 0.6667, 0.3333, 0.5603], ["N", 0.8333, 0.6667, 0.5603], ["N", 0.8333, 0.1667, 0.5603], ["Ga", 0.0, 0.5, 0.5161], ["Ga", 0.1667, 0.8333, 0.5161], ["Ga", 0.0, 0.0, 0.5161], ["Ga", 0.1667, 0.3333, 0.5161], ["Ga", 0.3333, 0.6667, 0.5161], ["Ga", 0.3333, 0.1667, 0.5161], ["Ga", 0.5, 0.5, 0.5161], ["Ga", 0.6667, 0.8333, 0.5161], ["Ga", 0.5, 0.0, 0.5161], ["Ga", 0.6667, 0.3333, 0.5161], ["Ga", 0.8333, 0.6667, 0.5161], ["Ga", 0.8333, 0.1667, 0.5161], ["N", 0.1667, 0.6667, 0.5017], ["N", 0.3333, 1.0, 0.5017], ["N", 0.1667, 0.1667, 0.5017], ["N", 0.3333, 0.5, 0.5017], ["N", 0.5, 0.8333, 0.5017], ["N", 0.5, 0.3333, 0.5017], ["N", 0.6667, 0.6667, 0.5017], ["N", 0.8333, 1.0, 0.5017], ["N", 0.6667, 0.1667, 0.5017], ["N", 0.8333, 0.5, 0.5017], ["N", 0.0, 0.8333, 0.5017], ["N", 1.0, 0.3333, 0.5017], ["Ga", 0.1667, 0.6667, 0.4575], ["Ga", 0.3333, 1.0, 0.4575], ["Ga", 0.1667, 0.1667, 0.4575], ["Ga", 0.3333, 0.5, 0.4575], ["Ga", 0.5, 0.8333, 0.4575], ["Ga", 0.5, 0.3333, 0.4575], ["Ga", 0.6667, 0.6667, 0.4575], ["Ga", 0.8333, 1.0, 0.4575], ["Ga", 0.6667, 0.1667, 0.4575], ["Ga", 0.8333, 0.5, 0.4575], ["Ga", 0.0, 0.8333, 0.4575], ["Ga", 1.0, 0.3333, 0.4575], ["N", 0.0, 0.5, 0.443], ["N", 0.1667, 0.8333, 0.443], ["N", 0.0, 0.0, 0.443], ["N", 0.1667, 0.3333, 0.443], ["N", 0.3333, 0.6667, 0.443], ["N", 0.3333, 0.1667, 0.443], ["N", 0.5, 0.5, 0.443], ["N", 0.6667, 0.8333, 0.443], ["N", 0.5, 0.0, 0.443], ["N", 0.6667, 0.3333, 0.443], ["N", 0.8333, 0.6667, 0.443], ["N", 0.8333, 0.1667, 0.443], ["Ga", 0.0, 0.5, 0.3988], ["Ga", 0.1667, 0.8333, 0.3988], ["Ga", 0.0, 0.0, 0.3988], ["Ga", 0.1667, 0.3333, 0.3988], ["Ga", 0.3333, 0.6667, 0.3988], ["Ga", 0.3333, 0.1667, 0.3988], ["Ga", 0.5, 0.5, 0.3988], ["Ga", 0.6667, 0.8333, 0.3988], ["Ga", 0.5, 0.0, 0.3988], ["Ga", 0.6667, 0.3333, 0.3988], ["Ga", 0.8333, 0.6667, 0.3988], ["Ga", 0.8333, 0.1667, 0.3988], ["N", 0.1667, 0.6667, 0.3844], ["N", 0.3333, 1.0, 0.3844], ["N", 0.1667, 0.1667, 0.3844], ["N", 0.3333, 0.5, 0.3844], ["N", 0.5, 0.8333, 0.3844], ["N", 0.5, 0.3333, 0.3844], ["N", 0.6667, 0.6667, 0.3844], ["N", 0.8333, 1.0, 0.3844], ["N", 0.6667, 0.1667, 0.3844], ["N", 0.8333, 0.5, 0.3844], ["N", 0.0, 0.8333, 0.3844], ["N", 1.0, 0.3333, 0.3844], ["H", 0.3333, 1.0, 0.3614], ["H", 0.1667, 0.1667, 0.3614], ["H", 0.3333, 0.5, 0.3614], ["H", 0.5, 0.8333, 0.3614], ["H", 0.6667, 0.6667, 0.3614], ["H", 0.6667, 0.1667, 0.3614], ["H", 0.8333, 0.5, 0.3614], ["H", 0.0, 0.8333, 0.3614], ["H", 1.0, 0.3333, 0.3614], ["Ga", 0.9959, 0.4942, 0.0006], ["Ga", 0.1637, 0.8245, 0.9977], ["Ga", 0.9968, 0.9924, 0.0006], ["Ga", 0.161, 0.3273, 0.0014], ["Ga", 0.3262, 0.6572, 0.0021], ["Ga", 0.3289, 0.1566, 0.9997], ["Ga", 0.4983, 0.4959, 0.0011], ["Ga", 0.6636, 0.8283, 0.0034], ["Ga", 0.4963, 0.9946, 0.9998], ["Ga", 0.6659, 0.3264, 0.9982], ["Ga", 0.8233, 0.6567, 0.9972], ["Ga", 0.8303, 0.1582, 0.9981], ["N", 0.1614, 0.6604, 0.0152], ["N", 0.329, 0.9921, 0.0141], ["N", 0.1634, 0.1596, 0.0144], ["N", 0.3301, 0.4923, 0.0153], ["N", 0.4948, 0.8278, 0.0149], ["N", 0.4977, 0.3261, 0.0132], ["N", 0.6637, 0.6613, 0.015], ["N", 0.8318, 0.996, 0.0151], ["N", 0.6647, 0.1595, 0.0137], ["N", 0.8287, 0.4951, 0.0139], ["N", 0.9947, 0.8228, 0.0124], ["N", 0.9932, 0.3258, 0.0142], ["Ga", 0.1658, 0.6664, 0.0587], ["Ga", 0.3326, 0.9986, 0.0582], ["Ga", 0.1665, 0.1656, 0.0586], ["Ga", 0.3332, 0.4991, 0.0591], ["Ga", 0.4992, 0.8332, 0.059], ["Ga", 0.5001, 0.3319, 0.058], ["Ga", 0.6671, 0.6657, 0.059], ["Ga", 0.8339, 0.0007, 0.0589], ["Ga", 0.6669, 0.166, 0.058], ["Ga", 0.8326, 0.4996, 0.058], ["Ga", 0.9994, 0.831, 0.0575], ["Ga", 0.9986, 0.3323, 0.0585], ["N", 0.0, 0.5, 0.0731], ["N", 0.1667, 0.8333, 0.0731], ["N", 0.0, 0.0, 0.0731], ["N", 0.1667, 0.3333, 0.0731], ["N", 0.3333, 0.6667, 0.0731], ["N", 0.3333, 0.1667, 0.0731], ["N", 0.5, 0.5, 0.0731], ["N", 0.6667, 0.8333, 0.0731], ["N", 0.5, 0.0, 0.0731], ["N", 0.6667, 0.3333, 0.0731], ["N", 0.8333, 0.6667, 0.0731], ["N", 0.8333, 0.1667, 0.0731], ["Ga", 0.0, 0.5, 0.1173], ["Ga", 0.1667, 0.8333, 0.1173], ["Ga", 0.0, 0.0, 0.1173], ["Ga", 0.1667, 0.3333, 0.1173], ["Ga", 0.3333, 0.6667, 0.1173], ["Ga", 0.3333, 0.1667, 0.1173], ["Ga", 0.5, 0.5, 0.1173], ["Ga", 0.6667, 0.8333, 0.1173], ["Ga", 0.5, 0.0, 0.1173], ["Ga", 0.6667, 0.3333, 0.1173], ["Ga", 0.8333, 0.6667, 0.1173], ["Ga", 0.8333, 0.1667, 0.1173], ["N", 0.1667, 0.6667, 0.1317], ["N", 0.3333, 1.0, 0.1317], ["N", 0.1667, 0.1667, 0.1317], ["N", 0.3333, 0.5, 0.1317], ["N", 0.5, 0.8333, 0.1317], ["N", 0.5, 0.3333, 0.1317], ["N", 0.6667, 0.6667, 0.1317], ["N", 0.8333, 1.0, 0.1317], ["N", 0.6667, 0.1667, 0.1317], ["N", 0.8333, 0.5, 0.1317], ["N", 0.0, 0.8333, 0.1317], ["N", 1.0, 0.3333, 0.1317], ["Ga", 0.1667, 0.6667, 0.1759], ["Ga", 0.3333, 1.0, 0.1759], ["Ga", 0.1667, 0.1667, 0.1759], ["Ga", 0.3333, 0.5, 0.1759], ["Ga", 0.5, 0.8333, 0.1759], ["Ga", 0.5, 0.3333, 0.1759], ["Ga", 0.6667, 0.6667, 0.1759], ["Ga", 0.8333, 1.0, 0.1759], ["Ga", 0.6667, 0.1667, 0.1759], ["Ga", 0.8333, 0.5, 0.1759], ["Ga", 0.0, 0.8333, 0.1759], ["Ga", 1.0, 0.3333, 0.1759], ["N", 0.0, 0.5, 0.1903], ["N", 0.1667, 0.8333, 0.1903], ["N", 0.0, 0.0, 0.1903], ["N", 0.1667, 0.3333, 0.1903], ["N", 0.3333, 0.6667, 0.1903], ["N", 0.3333, 0.1667, 0.1903], ["N", 0.5, 0.5, 0.1903], ["N", 0.6667, 0.8333, 0.1903], ["N", 0.5, 0.0, 0.1903], ["N", 0.6667, 0.3333, 0.1903], ["N", 0.8333, 0.6667, 0.1903], ["N", 0.8333, 0.1667, 0.1903], ["Ga", 0.0, 0.5, 0.2345], ["Ga", 0.1667, 0.8333, 0.2345], ["Ga", 0.0, 0.0, 0.2345], ["Ga", 0.1667, 0.3333, 0.2345], ["Ga", 0.3333, 0.6667, 0.2345], ["Ga", 0.3333, 0.1667, 0.2345], ["Ga", 0.5, 0.5, 0.2345], ["Ga", 0.6667, 0.8333, 0.2345], ["Ga", 0.5, 0.0, 0.2345], ["Ga", 0.6667, 0.3333, 0.2345], ["Ga", 0.8333, 0.6667, 0.2345], ["Ga", 0.8333, 0.1667, 0.2345], ["N", 0.1667, 0.6667, 0.249], ["N", 0.3333, 1.0, 0.249], ["N", 0.1667, 0.1667, 0.249], ["N", 0.3333, 0.5, 0.249], ["N", 0.5, 0.8333, 0.249], ["N", 0.5, 0.3333, 0.249], ["N", 0.6667, 0.6667, 0.249], ["N", 0.8333, 1.0, 0.249], ["N", 0.6667, 0.1667, 0.249], ["N", 0.8333, 0.5, 0.249], ["N", 0.0, 0.8333, 0.249], ["N", 1.0, 0.3333, 0.249], ["H", 0.3333, 1.0, 0.272], ["H", 0.1667, 0.1667, 0.272], ["H", 0.3333, 0.5, 0.272], ["H", 0.5, 0.8333, 0.272], ["H", 0.6667, 0.6667, 0.272], ["H", 0.6667, 0.1667, 0.272], ["H", 0.8333, 0.5, 0.272], ["H", 0.0, 0.8333, 0.272], ["H", 1.0, 0.3333, 0.272], ["Sc", 0.3225, 0.9879, 0.9304], ["Sc", 0.3533, 0.325, 0.8183], ["O", 0.3214, 0.6529, 0.9607], ["Sc", 0.2257, 0.1901, 0.7549], ["O", 0.1765, 0.0266, 0.7212], ["O", 0.4955, 0.6661, 0.9085], ["O", 0.0064, 0.6602, 0.7189], ["O", 0.9624, 0.9694, 0.9592], ["Sc", 0.8537, 0.6536, 0.7545], ["Sc", 0.5297, 0.3089, 0.88], ["O", 0.2603, 0.3703, 0.7828], ["O", 0.059, 0.0377, 0.7827], ["O", 0.8317, 0.1313, 0.7828], ["O", 0.3472, 0.9231, 0.7362], ["O", 0.9337, 0.3513, 0.7176], ["O", 0.4509, 0.2017, 0.7287], ["Sc", 0.9958, 0.6129, 0.8128], ["O", 0.7975, 0.8589, 0.7857], ["O", 0.6528, 0.1212, 0.7338], ["O", 0.771, 0.7823, 0.9122], ["Nb", 0.8211, 0.9469, 0.9339], ["O", 0.6354, 0.9596, 0.8425], ["O", 0.6782, 0.2707, 0.7866], ["Sc", 0.319, 0.3109, 0.9402], ["Sc", 0.4971, 0.8424, 0.8766], ["O", 0.8078, 0.62, 0.8004], ["O", 0.5745, 0.2184, 0.8421], ["O", 0.4477, 0.4172, 0.9043], ["O", 0.552, 0.4689, 0.8462], ["O", 0.3258, 0.1857, 0.8548], ["Sc", 0.7052, 0.151, 0.8217], ["O", 0.5515, 0.8205, 0.7238], ["Sc", 0.1589, 0.7727, 0.872], ["O", 0.9997, 0.0178, 0.675], ["Sc", 0.1953, 0.7197, 0.75], ["Nb", 0.6291, 0.987, 0.7039], ["O", 0.8485, 0.3168, 0.9094], ["O", 0.3365, 0.8048, 0.908], ["O", 0.4908, 0.0008, 0.799], ["O", 0.8856, 0.8275, 0.7323], ["O", 0.4826, 0.5052, 0.6766], ["Nb", 0.3077, 0.4933, 0.6965], ["O", 0.5291, 0.4743, 0.7932], ["O", 0.9343, 0.0787, 0.903], ["O", 0.1583, 0.3187, 0.9599], ["O", 0.1482, 0.4719, 0.9038], ["Sc", 0.5005, 0.1138, 0.7628], ["O", 0.8312, 0.1314, 0.9554], ["Nb", 0.5976, 0.6467, 0.8252], ["O", 0.4623, 0.6754, 0.848], ["Sc", 0.9539, 0.4263, 0.87], ["O", 0.014, 0.6142, 0.9004], ["O", 0.1541, 0.3401, 0.6757], ["O", 0.7025, 0.3902, 0.6776], ["O", 0.6936, 0.4899, 0.9035], ["Sc", 0.8413, 0.4857, 0.9323], ["O", 0.3593, 0.1625, 0.7917], ["O", 0.7744, 0.6129, 0.9559], ["Sc", 0.141, 0.0911, 0.8787], ["Sc", 0.4839, 0.8046, 0.9403], ["Sc", 0.0106, 0.8551, 0.697], ["O", 0.0016, 0.5003, 0.9588], ["O", 0.4926, 0.4913, 0.9588], ["Sc", 0.8282, 0.0237, 0.8621], ["O", 0.3173, 0.1435, 0.9573], ["O", 0.1836, 0.8194, 0.9564], ["O", 0.7995, 0.141, 0.6749], ["O", 0.8363, 0.4558, 0.8402], ["O", 0.005, 0.5237, 0.6687], ["O", 0.8094, 0.002, 0.7218], ["O", 0.4892, 0.9992, 0.6773], ["O", 0.1145, 0.5685, 0.8431], ["O", 0.8294, 0.7051, 0.6764], ["Sc", 0.7029, 0.7636, 0.7076], ["O", 0.2631, 0.6734, 0.7892], ["Sc", 0.6668, 0.1559, 0.9301], ["O", 0.0538, 0.1839, 0.7386], ["O", 0.2472, 0.3999, 0.8418], ["Sc", 0.9483, 0.8706, 0.8161], ["Nb", 0.3313, 0.0357, 0.7022], ["O", 0.8698, 0.2157, 0.8502], ["Sc", 0.1656, 0.471, 0.8072], ["O", 0.1869, 0.9503, 0.8951], ["Nb", 0.8855, 0.4757, 0.7011], ["Sc", 0.5488, 0.3987, 0.7089], ["Sc", 0.435, 0.8074, 0.8119], ["Sc", 0.1637, 0.6398, 0.9334], ["O", 0.193, 0.8863, 0.6746], ["O", 0.0649, 0.7995, 0.8365], ["O", 0.051, 0.7331, 0.7738], ["Sc", 0.0244, 0.2852, 0.9255], ["O", 0.6924, 0.3154, 0.9575], ["O", 0.7616, 0.4497, 0.7369], ["O", 0.3541, 0.8702, 0.8487], ["O", 0.5246, 0.7025, 0.7916], ["O", 0.6176, 0.587, 0.7329], ["Sc", 0.6743, 0.4174, 0.8143], ["Nb", 0.6216, 0.5903, 0.9246], ["Sc", 0.9727, 0.167, 0.6974], ["O", 0.658, 0.8247, 0.9612], ["O", 0.5027, 0.1506, 0.9069], ["Sc", 0.3841, 0.0613, 0.8299], ["O", 0.7573, 0.7855, 0.8427], ["O", 0.1902, 0.2625, 0.9039], ["Sc", 0.4398, 0.5368, 0.7601], ["O", 0.3594, 0.3783, 0.7259], ["O", 0.3292, 0.6389, 0.6722], ["O", 0.992, 0.4442, 0.7859], ["O", 0.6511, 0.9626, 0.9082], ["O", 0.382, 0.1869, 0.6737], ["Nb", 0.8942, 0.0184, 0.763], ["O", 0.498, 0.9907, 0.9571], ["Sc", 0.8386, 0.3007, 0.7594], ["O", 0.6596, 0.8557, 0.673], ["O", 0.9988, 0.0262, 0.8462], ["O", 0.2836, 0.5693, 0.7318], ["Sc", 0.313, 0.4753, 0.8829]]}, "structure_after_r2scan": {"lattice_angstrom": [[9.567, 5.524, 0.0], [-9.567, 5.524, 0.0], [0.0, 0.0, 44.3]], "sites_fractional": [["Ga", 0.003, 0.5077, 0.6301], ["Ga", 0.1717, 0.8429, 0.6329], ["Ga", 0.0004, 0.0075, 0.6337], ["Ga", 0.1651, 0.3383, 0.6322], ["Ga", 0.3369, 0.6736, 0.6313], ["Ga", 0.3407, 0.1758, 0.6343], ["Ga", 0.5006, 0.5102, 0.6343], ["Ga", 0.6697, 0.8428, 0.632], ["Ga", 0.4995, 0.0051, 0.6354], ["Ga", 0.6726, 0.3461, 0.6366], ["Ga", 0.8324, 0.6738, 0.6337], ["Ga", 0.8258, 0.1662, 0.6337], ["N", 0.1715, 0.6767, 0.6182], ["N", 0.3376, 0.0087, 0.619], ["N", 0.1719, 0.1736, 0.6199], ["N", 0.3326, 0.503, 0.6183], ["N", 0.5015, 0.8421, 0.6185], ["N", 0.5061, 0.3447, 0.6204], ["N", 0.6659, 0.6729, 0.6187], ["N", 0.8362, 0.0071, 0.6176], ["N", 0.6633, 0.175, 0.6204], ["N", 0.8335, 0.5077, 0.6187], ["N", 0.0024, 0.8399, 0.6195], ["N", 0.9964, 0.3344, 0.6189], ["Ga", 0.1677, 0.6687, 0.5743], ["Ga", 0.3346, 0.0014, 0.575], ["Ga", 0.1677, 0.1672, 0.5753], ["Ga", 0.3337, 0.4999, 0.5745], ["Ga", 0.5006, 0.8353, 0.5747], ["Ga", 0.5016, 0.3352, 0.5758], ["Ga", 0.6664, 0.6671, 0.5749], ["Ga", 0.834, 0.0009, 0.5744], ["Ga", 0.6657, 0.168, 0.5757], ["Ga", 0.8319, 0.5005, 0.5749], ["Ga", 0.0001, 0.834, 0.5752], ["Ga", 0.999, 0.3324, 0.5747], ["N", 0.0, 0.5, 0.5603], ["N", 0.1667, 0.8333, 0.5603], ["N", 0.0, 0.0, 0.5603], ["N", 0.1667, 0.3333, 0.5603], ["N", 0.3333, 0.6667, 0.5603], ["N", 0.3333, 0.1667, 0.5603], ["N", 0.5, 0.5, 0.5603], ["N", 0.6667, 0.8333, 0.5603], ["N", 0.5, 0.0, 0.5603], ["N", 0.6667, 0.3333, 0.5603], ["N", 0.8333, 0.6667, 0.5603], ["N", 0.8333, 0.1667, 0.5603], ["Ga", 0.0, 0.5, 0.5161], ["Ga", 0.1667, 0.8333, 0.5161], ["Ga", 0.0, 0.0, 0.5161], ["Ga", 0.1667, 0.3333, 0.5161], ["Ga", 0.3333, 0.6667, 0.5161], ["Ga", 0.3333, 0.1667, 0.5161], ["Ga", 0.5, 0.5, 0.5161], ["Ga", 0.6667, 0.8333, 0.5161], ["Ga", 0.5, 0.0, 0.5161], ["Ga", 0.6667, 0.3333, 0.5161], ["Ga", 0.8333, 0.6667, 0.5161], ["Ga", 0.8333, 0.1667, 0.5161], ["N", 0.1667, 0.6667, 0.5017], ["N", 0.3333, 1.0, 0.5017], ["N", 0.1667, 0.1667, 0.5017], ["N", 0.3333, 0.5, 0.5017], ["N", 0.5, 0.8333, 0.5017], ["N", 0.5, 0.3333, 0.5017], ["N", 0.6667, 0.6667, 0.5017], ["N", 0.8333, 1.0, 0.5017], ["N", 0.6667, 0.1667, 0.5017], ["N", 0.8333, 0.5, 0.5017], ["N", 0.0, 0.8333, 0.5017], ["N", 1.0, 0.3333, 0.5017], ["Ga", 0.1667, 0.6667, 0.4575], ["Ga", 0.3333, 1.0, 0.4575], ["Ga", 0.1667, 0.1667, 0.4575], ["Ga", 0.3333, 0.5, 0.4575], ["Ga", 0.5, 0.8333, 0.4575], ["Ga", 0.5, 0.3333, 0.4575], ["Ga", 0.6667, 0.6667, 0.4575], ["Ga", 0.8333, 1.0, 0.4575], ["Ga", 0.6667, 0.1667, 0.4575], ["Ga", 0.8333, 0.5, 0.4575], ["Ga", 0.0, 0.8333, 0.4575], ["Ga", 1.0, 0.3333, 0.4575], ["N", 0.0, 0.5, 0.443], ["N", 0.1667, 0.8333, 0.443], ["N", 0.0, 0.0, 0.443], ["N", 0.1667, 0.3333, 0.443], ["N", 0.3333, 0.6667, 0.443], ["N", 0.3333, 0.1667, 0.443], ["N", 0.5, 0.5, 0.443], ["N", 0.6667, 0.8333, 0.443], ["N", 0.5, 0.0, 0.443], ["N", 0.6667, 0.3333, 0.443], ["N", 0.8333, 0.6667, 0.443], ["N", 0.8333, 0.1667, 0.443], ["Ga", 0.0, 0.5, 0.3988], ["Ga", 0.1667, 0.8333, 0.3988], ["Ga", 0.0, 0.0, 0.3988], ["Ga", 0.1667, 0.3333, 0.3988], ["Ga", 0.3333, 0.6667, 0.3988], ["Ga", 0.3333, 0.1667, 0.3988], ["Ga", 0.5, 0.5, 0.3988], ["Ga", 0.6667, 0.8333, 0.3988], ["Ga", 0.5, 0.0, 0.3988], ["Ga", 0.6667, 0.3333, 0.3988], ["Ga", 0.8333, 0.6667, 0.3988], ["Ga", 0.8333, 0.1667, 0.3988], ["N", 0.1667, 0.6667, 0.3844], ["N", 0.3333, 1.0, 0.3844], ["N", 0.1667, 0.1667, 0.3844], ["N", 0.3333, 0.5, 0.3844], ["N", 0.5, 0.8333, 0.3844], ["N", 0.5, 0.3333, 0.3844], ["N", 0.6667, 0.6667, 0.3844], ["N", 0.8333, 1.0, 0.3844], ["N", 0.6667, 0.1667, 0.3844], ["N", 0.8333, 0.5, 0.3844], ["N", 0.0, 0.8333, 0.3844], ["N", 1.0, 0.3333, 0.3844], ["H", 0.3333, 1.0, 0.3614], ["H", 0.1667, 0.1667, 0.3614], ["H", 0.3333, 0.5, 0.3614], ["H", 0.5, 0.8333, 0.3614], ["H", 0.6667, 0.6667, 0.3614], ["H", 0.6667, 0.1667, 0.3614], ["H", 0.8333, 0.5, 0.3614], ["H", 0.0, 0.8333, 0.3614], ["H", 1.0, 0.3333, 0.3614], ["Ga", 0.9986, 0.4946, 0.0007], ["Ga", 0.1667, 0.8244, 0.9977], ["Ga", 0.9984, 0.9917, 0.0006], ["Ga", 0.1634, 0.3269, 0.0014], ["Ga", 0.3288, 0.6571, 0.0022], ["Ga", 0.3312, 0.1561, 0.9997], ["Ga", 0.5006, 0.4957, 0.0012], ["Ga", 0.6662, 0.828, 0.0033], ["Ga", 0.499, 0.9947, 0.9999], ["Ga", 0.6691, 0.3263, 0.9982], ["Ga", 0.8259, 0.6562, 0.9974], ["Ga", 0.8331, 0.1578, 0.998], ["N", 0.1642, 0.6605, 0.0154], ["N", 0.3315, 0.9921, 0.0142], ["N", 0.1653, 0.1588, 0.0144], ["N", 0.3323, 0.4919, 0.0154], ["N", 0.4977, 0.8278, 0.015], ["N", 0.5003, 0.3259, 0.0132], ["N", 0.6661, 0.6608, 0.0151], ["N", 0.8339, 0.9954, 0.0152], ["N", 0.6677, 0.1594, 0.0138], ["N", 0.8311, 0.4949, 0.0141], ["N", 0.9972, 0.8226, 0.0125], ["N", 0.9958, 0.3256, 0.0142], ["Ga", 0.166, 0.6665, 0.0588], ["Ga", 0.3329, 0.9986, 0.0582], ["Ga", 0.1667, 0.1655, 0.0585], ["Ga", 0.3334, 0.499, 0.0591], ["Ga", 0.4995, 0.8333, 0.0589], ["Ga", 0.5005, 0.3319, 0.0579], ["Ga", 0.6673, 0.6656, 0.059], ["Ga", 0.834, 0.0007, 0.0589], ["Ga", 0.6673, 0.166, 0.0579], ["Ga", 0.8328, 0.4997, 0.058], ["Ga", 0.9995, 0.8309, 0.0575], ["Ga", 0.9988, 0.3322, 0.0584], ["N", 0.0, 0.5, 0.0731], ["N", 0.1667, 0.8333, 0.0731], ["N", 0.0, 0.0, 0.0731], ["N", 0.1667, 0.3333, 0.0731], ["N", 0.3333, 0.6667, 0.0731], ["N", 0.3333, 0.1667, 0.0731], ["N", 0.5, 0.5, 0.0731], ["N", 0.6667, 0.8333, 0.0731], ["N", 0.5, 0.0, 0.0731], ["N", 0.6667, 0.3333, 0.0731], ["N", 0.8333, 0.6667, 0.0731], ["N", 0.8333, 0.1667, 0.0731], ["Ga", 0.0, 0.5, 0.1173], ["Ga", 0.1667, 0.8333, 0.1173], ["Ga", 0.0, 0.0, 0.1173], ["Ga", 0.1667, 0.3333, 0.1173], ["Ga", 0.3333, 0.6667, 0.1173], ["Ga", 0.3333, 0.1667, 0.1173], ["Ga", 0.5, 0.5, 0.1173], ["Ga", 0.6667, 0.8333, 0.1173], ["Ga", 0.5, 0.0, 0.1173], ["Ga", 0.6667, 0.3333, 0.1173], ["Ga", 0.8333, 0.6667, 0.1173], ["Ga", 0.8333, 0.1667, 0.1173], ["N", 0.1667, 0.6667, 0.1317], ["N", 0.3333, 1.0, 0.1317], ["N", 0.1667, 0.1667, 0.1317], ["N", 0.3333, 0.5, 0.1317], ["N", 0.5, 0.8333, 0.1317], ["N", 0.5, 0.3333, 0.1317], ["N", 0.6667, 0.6667, 0.1317], ["N", 0.8333, 1.0, 0.1317], ["N", 0.6667, 0.1667, 0.1317], ["N", 0.8333, 0.5, 0.1317], ["N", 0.0, 0.8333, 0.1317], ["N", 1.0, 0.3333, 0.1317], ["Ga", 0.1667, 0.6667, 0.1759], ["Ga", 0.3333, 1.0, 0.1759], ["Ga", 0.1667, 0.1667, 0.1759], ["Ga", 0.3333, 0.5, 0.1759], ["Ga", 0.5, 0.8333, 0.1759], ["Ga", 0.5, 0.3333, 0.1759], ["Ga", 0.6667, 0.6667, 0.1759], ["Ga", 0.8333, 1.0, 0.1759], ["Ga", 0.6667, 0.1667, 0.1759], ["Ga", 0.8333, 0.5, 0.1759], ["Ga", 0.0, 0.8333, 0.1759], ["Ga", 1.0, 0.3333, 0.1759], ["N", 0.0, 0.5, 0.1903], ["N", 0.1667, 0.8333, 0.1903], ["N", 0.0, 0.0, 0.1903], ["N", 0.1667, 0.3333, 0.1903], ["N", 0.3333, 0.6667, 0.1903], ["N", 0.3333, 0.1667, 0.1903], ["N", 0.5, 0.5, 0.1903], ["N", 0.6667, 0.8333, 0.1903], ["N", 0.5, 0.0, 0.1903], ["N", 0.6667, 0.3333, 0.1903], ["N", 0.8333, 0.6667, 0.1903], ["N", 0.8333, 0.1667, 0.1903], ["Ga", 0.0, 0.5, 0.2345], ["Ga", 0.1667, 0.8333, 0.2345], ["Ga", 0.0, 0.0, 0.2345], ["Ga", 0.1667, 0.3333, 0.2345], ["Ga", 0.3333, 0.6667, 0.2345], ["Ga", 0.3333, 0.1667, 0.2345], ["Ga", 0.5, 0.5, 0.2345], ["Ga", 0.6667, 0.8333, 0.2345], ["Ga", 0.5, 0.0, 0.2345], ["Ga", 0.6667, 0.3333, 0.2345], ["Ga", 0.8333, 0.6667, 0.2345], ["Ga", 0.8333, 0.1667, 0.2345], ["N", 0.1667, 0.6667, 0.249], ["N", 0.3333, 1.0, 0.249], ["N", 0.1667, 0.1667, 0.249], ["N", 0.3333, 0.5, 0.249], ["N", 0.5, 0.8333, 0.249], ["N", 0.5, 0.3333, 0.249], ["N", 0.6667, 0.6667, 0.249], ["N", 0.8333, 1.0, 0.249], ["N", 0.6667, 0.1667, 0.249], ["N", 0.8333, 0.5, 0.249], ["N", 0.0, 0.8333, 0.249], ["N", 1.0, 0.3333, 0.249], ["H", 0.3333, 1.0, 0.272], ["H", 0.1667, 0.1667, 0.272], ["H", 0.3333, 0.5, 0.272], ["H", 0.5, 0.8333, 0.272], ["H", 0.6667, 0.6667, 0.272], ["H", 0.6667, 0.1667, 0.272], ["H", 0.8333, 0.5, 0.272], ["H", 0.0, 0.8333, 0.272], ["H", 1.0, 0.3333, 0.272], ["Sc", 0.3301, 0.9867, 0.9305], ["Sc", 0.3582, 0.3205, 0.8189], ["O", 0.3269, 0.652, 0.9611], ["Sc", 0.2298, 0.1848, 0.7549], ["O", 0.1693, 0.0114, 0.7218], ["O", 0.4988, 0.6621, 0.9089], ["O", 0.0011, 0.6679, 0.7189], ["O", 0.9639, 0.9676, 0.9593], ["Sc", 0.8464, 0.6596, 0.7561], ["Sc", 0.5371, 0.3066, 0.8802], ["O", 0.2713, 0.3696, 0.7827], ["O", 0.0683, 0.0392, 0.7823], ["O", 0.8334, 0.1173, 0.7831], ["O", 0.3414, 0.916, 0.7366], ["O", 0.928, 0.3443, 0.717], ["O", 0.4281, 0.1968, 0.7319], ["Sc", 0.996, 0.6068, 0.8141], ["O", 0.8167, 0.8438, 0.7836], ["O", 0.634, 0.1084, 0.7331], ["O", 0.7739, 0.7783, 0.9121], ["Nb", 0.8229, 0.9433, 0.9335], ["O", 0.6461, 0.958, 0.8433], ["O", 0.6823, 0.2605, 0.7871], ["Sc", 0.3242, 0.31, 0.9404], ["Sc", 0.5074, 0.8358, 0.8764], ["O", 0.8003, 0.6157, 0.8043], ["O", 0.5831, 0.2137, 0.8429], ["O", 0.4541, 0.4155, 0.9044], ["O", 0.5626, 0.4678, 0.8462], ["O", 0.3379, 0.1866, 0.8561], ["Sc", 0.7118, 0.1439, 0.8218], ["O", 0.5564, 0.8046, 0.7234], ["Sc", 0.1687, 0.7681, 0.8722], ["O", 0.9993, 0.0206, 0.675], ["Sc", 0.1864, 0.7152, 0.7507], ["Nb", 0.6309, 0.9772, 0.7046], ["O", 0.855, 0.3147, 0.9096], ["O", 0.3424, 0.8019, 0.9084], ["O", 0.4954, 0.9952, 0.7996], ["O", 0.8634, 0.8229, 0.7288], ["O", 0.4938, 0.5218, 0.6771], ["Nb", 0.2931, 0.5024, 0.6978], ["O", 0.5356, 0.4594, 0.7929], ["O", 0.9382, 0.0739, 0.9026], ["O", 0.1629, 0.3174, 0.9601], ["O", 0.1535, 0.4684, 0.9038], ["Sc", 0.5004, 0.112, 0.7643], ["O", 0.8368, 0.1311, 0.9556], ["Nb", 0.6233, 0.6469, 0.8245], ["O", 0.4804, 0.6742, 0.8478], ["Sc", 0.9612, 0.4197, 0.8699], ["O", 0.0208, 0.6122, 0.9009], ["O", 0.1525, 0.3461, 0.6754], ["O", 0.6981, 0.3893, 0.6796], ["O", 0.6998, 0.4888, 0.9039], ["Sc", 0.8487, 0.4858, 0.9321], ["O", 0.3633, 0.1548, 0.7941], ["O", 0.778, 0.6108, 0.9563], ["Sc", 0.1525, 0.0905, 0.8792], ["Sc", 0.4883, 0.804, 0.9404], ["Sc", 0.0028, 0.8527, 0.6967], ["O", 0.0071, 0.5021, 0.9593], ["O", 0.4957, 0.4897, 0.9591], ["Sc", 0.8436, 0.0227, 0.8606], ["O", 0.3225, 0.1426, 0.9575], ["O", 0.1904, 0.8193, 0.9568], ["O", 0.7949, 0.1358, 0.6744], ["O", 0.8416, 0.4507, 0.841], ["O", 0.0015, 0.5234, 0.6704], ["O", 0.8122, 0.0258, 0.7236], ["O", 0.4859, 0.9936, 0.6782], ["O", 0.1209, 0.5671, 0.8434], ["O", 0.8267, 0.6978, 0.6749], ["Sc", 0.6793, 0.7204, 0.7018], ["O", 0.271, 0.6724, 0.7887], ["Sc", 0.6741, 0.155, 0.9303], ["O", 0.059, 0.176, 0.7379], ["O", 0.2526, 0.397, 0.842], ["Sc", 0.969, 0.875, 0.8154], ["Nb", 0.3267, 0.0246, 0.7033], ["O", 0.8803, 0.2142, 0.8498], ["Sc", 0.1748, 0.4707, 0.8071], ["O", 0.1988, 0.9489, 0.8948], ["Nb", 0.881, 0.476, 0.703], ["Sc", 0.5173, 0.3757, 0.7048], ["Sc", 0.4451, 0.8014, 0.8118], ["Sc", 0.1696, 0.6381, 0.9336], ["O", 0.1913, 0.8874, 0.6744], ["O", 0.0773, 0.7979, 0.8368], ["O", 0.0411, 0.7297, 0.7757], ["Sc", 0.0301, 0.2817, 0.9254], ["O", 0.7003, 0.3151, 0.9578], ["O", 0.7931, 0.4538, 0.7433], ["O", 0.3653, 0.8634, 0.8493], ["O", 0.5394, 0.696, 0.7919], ["O", 0.6228, 0.5625, 0.7329], ["Sc", 0.677, 0.4049, 0.815], ["Nb", 0.6258, 0.5875, 0.9247], ["Sc", 0.971, 0.1711, 0.6974], ["O", 0.6615, 0.8217, 0.9614], ["O", 0.5099, 0.1507, 0.9076], ["Sc", 0.3913, 0.0551, 0.8314], ["O", 0.7738, 0.7961, 0.8425], ["O", 0.196, 0.2602, 0.9043], ["Sc", 0.4604, 0.5299, 0.7618], ["O", 0.3532, 0.3938, 0.7245], ["O", 0.335, 0.649, 0.6721], ["O", 0.9982, 0.4393, 0.7873], ["O", 0.6545, 0.9583, 0.9098], ["O", 0.3834, 0.191, 0.6756], ["Nb", 0.8984, 0.0114, 0.7617], ["O", 0.5038, 0.9902, 0.9576], ["Sc", 0.8469, 0.3014, 0.7598], ["O", 0.664, 0.8533, 0.6726], ["O", 0.0181, 0.0308, 0.8455], ["O", 0.2356, 0.5671, 0.7291], ["Sc", 0.3199, 0.4737, 0.8829]]}, "definitions": "The barrier for holes is the channel's valence edge less the insulator's, and that for electrons is the insulator's conduction edge less the channel's. By our own rule, the glass's valence edge passes over one filled level for every 20 anions, which in oxides usually puts it 0.2 to 0.7 eV under the highest, and with nitrogen can put it further. Its conduction edge passes over up to as many empty levels that are spread over fewer than ten atoms.", "run_times": ["r²SCAN and HSE06 on the channel's crystal (4 atoms): 11 s on 16 vCPUs (Intel Xeon).", "melt, quench and vibrations of the glass with PET-MAD, 6 runs (108 atoms): 2,754 to 2,903 s each on 4 vCPUs (AMD EPYC).", "r²SCAN relaxation of the glass in the DFT code, 6 runs (108 atoms): 147 to 1,071 s each on 16 vCPUs (AMD EPYC, Intel Xeon).", "levels of the glass in the DFT code, once with HSE06 and twice with dielectric-dependent PBE0, 6 runs (108 atoms): 247 to 573 s each on 16 vCPUs (AMD EPYC, Intel Xeon).", "melt and quench of the insulator on the channel with PET-MAD, 10 runs (285 atoms): 665 to 1,555 s each on 16 vCPUs (AMD EPYC, Intel Xeon).", "r²SCAN relaxation of the stack in the DFT code, 10 runs (375 atoms): 385 to 1,239 s each on 16 vCPUs (AMD EPYC, Intel Xeon)."]}